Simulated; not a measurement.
{"formula": "CaAg2In4", "space_group": "Pnma", "property": "orbital make-up of the electronic states", "method": {"name": "r²SCAN, with Löwdin's projections of the states", "program": "our DFT code", "known_error": "In our tests on 61 crystals, our DFT code and VASP agreed within 0.05 eV on a centre and 1 point on a share nine times in ten, but another choice of orbitals often changes a share by 10 to 60% of itself, and typically moves a centre by 0.1 eV, or by 0.3 for an early metal's d and 0.7 for a metal's p."}, "notes": ["Our DFT code projects the states on free atoms' orbitals, made orthogonal by Löwdin's method, and our own script averages over energy, so counts and shares are approximate.", "A shell's centre is the mean energy of the middle 80% of its filled states, over all its element's atoms, and its marks are the means around their 10% and 90% points. Its count includes its share of the bonds, so a formally empty shell has one too.", "Energies are from the Fermi level, and states are counted down to −12 eV, or −17 for In 5s and In 5p. A shell may have gaps between its marks, so its centre is a mean and needn't be a level. Weight in a distant band can pull a mark far out, and the centre too.", "Densities of states are of both spins, and are converged to about 5%, except beside narrow peaks and in dips. Those at the Fermi level are averaged over about 0.1 eV, so beside a steep edge they take in its tail.", "The rest of the states lies in shells that aren't named, such as most elements' outer s, or in no orbital, as between the atoms. Most metals' empty p shells aren't projected on, so their neighbours' counts and shares take in part of that weight.", "The empty d shell of Ca is projected on for the shares, and not for the counts.", "The d shell of Ca is wide enough to take in part of the neighbours' states, so its weight at the Fermi level can be too high.", "These states are calculated without spin–orbit coupling, which would split In 5p."], "values": {"filled_shells": {"Ag 4d": {"electrons_per_atom": 9.7, "centre_eV": -5.37, "lower_mark_eV": -6.1, "upper_mark_eV": -4.5}, "In 5s": {"electrons_per_atom": 1.3, "centre_eV": -5.5, "lower_mark_eV": -8.2, "upper_mark_eV": -1.5}, "In 5p": {"electrons_per_atom": 2.3, "centre_eV": -2.83, "lower_mark_eV": -6.8, "upper_mark_eV": -0.5}}, "states_at_the_fermi_level_per_eV_per_atom": 0.31, "mean_states_per_eV_per_atom_in_ranges_from_the_fermi_level": {"−1.5 to 0 eV": 0.42, "−0.3 to 0 eV": 0.36, "0 to 0.3 eV": 0.29, "0 to 1.5 eV": 0.32}, "shares_at_the_fermi_level_percent": {"In 5p": 60, "In 5s": 15, "Ca 3d": 14, "Ag 4d": 4, "the rest": 7}, "states_at_the_fermi_level_per_eV_per_atom_of_its_element": {"Ca 3d": 0.29, "Ag 4d": 0.047, "In 5s": 0.079, "In 5p": 0.32}}, "structure": {"cell": {"a": 18.216, "b": 4.632, "c": 7.817}, "sites": [["Ca", "4c", 0.146, 0.25, 0.0619], ["Ag", "4c", 0.2167, 0.25, 0.5659], ["Ag", "4c", 0.4606, 0.25, 0.7494], ["In", "4c", 0.0617, 0.25, 0.4718], ["In", "4c", 0.3119, 0.25, 0.2662], ["In", "4c", 0.3125, 0.25, 0.8635], ["In", "4c", 0.466, 0.25, 0.3799]], "relaxed_in": "r²SCAN", "starting_structure": "a calculated one from the Alexandria database"}, "ground_state": {"method": "r²SCAN", "program": "our DFT code", "energy_above_hull_meV_per_atom": 11, "magnetic_order": "none"}, "notes_on_the_results": {"notes": ["Within 1.5 eV of the Fermi level the density of states, per eV and atom and averaged over about 0.1 eV, is highest (0.46) at −1.30 eV. Within 1.5 eV of the Fermi level it is lowest (0.23) at +0.70 eV."]}, "run_times": {"this_property": ["Our DFT code, r²SCAN single point with density of states, 2 runs (28 atoms, 120 k-points, 504-point k-mesh for the density of states): 4.5 to 5.2 min each on 16 vCPUs (Intel Xeon).", "Of these, the runs added for the analysis of the shells (methods run: r²SCAN) used 73 vCPU-minutes.", "Of these, the runs added for the analysis of the Fermi level (methods run: r²SCAN) used 84 vCPU-minutes.", "A calculation may also rest on runs that weren't added for it."]}}